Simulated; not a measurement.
{"formula": "BaLa3S4", "space_group": "P6_3/mmc", "property": "plasma frequency and Fermi velocity", "method": {"name": "r²SCAN+rVV10", "program": "The DFT code and BoltzTraP2 26.3.1", "known_error": "In our tests on 28 metals, its plasma frequencies missed the measured ones by 13% in the median and were mostly too high, most of all in the magnets Fe and FeSn, at 1.7 and 2.6 times the measured."}, "notes": ["BoltzTraP2 interpolated the bands from 13440 irreducible k-points. The sums over the Fermi surface are at 300 K, without spin–orbit coupling. The plasma frequency is Drude's, unscreened. All electrons are taken to have one mean free path λ, which isn't calculated. Correlations that make electrons heavier are left out."], "values": {"plasma_frequency_eV": 3.74, "rms_fermi_velocity_1e5_m_per_s": 5.48, "resistivity_times_mean_free_path_1e-16_ohm_m2": 20.4, "lowest_plasma_frequency_eV": 2.8, "highest_plasma_frequency_eV": 4.13, "resistivity_times_mean_free_path_along_best_axis_1e-16_ohm_m2": 17.3, "resistivity_times_mean_free_path_along_worst_axis_1e-16_ohm_m2": 32.2}, "structure": {"cell": {"a": 4.194, "c": 28.05}, "sites": [["Ba", "2c", "1/3", "2/3", 0.25], ["La", "2a", 0, 0, 0], ["La", "4f", "1/3", "2/3", 0.6184], ["S", "4e", 0, 0, 0.1786], ["S", "4f", "1/3", "2/3", 0.0597]], "relaxed_in": "r²SCAN+rVV10", "starting_structure": "a calculated one from the Alexandria database"}, "ground_state": {"method": "r²SCAN+rVV10", "program": "dft", "energy_above_hull_meV_per_atom": 26, "magnetic_order": "none"}, "notes_on_the_results": {"notes": ["The plasma frequency is 4.13 eV in the ab plane and 2.80 along c, with a root mean square of 3.74. On their own k-mesh, these sums have 0.48 states per eV and atom at the Fermi level.", "The resistivity times λ is 17.3 × 10⁻¹⁶ Ω m² in the ab plane and 32.2 along c, with a harmonic mean of 20.4."]}, "run_times": {"this_property": ["r²SCAN+rVV10 single point with band energies, 29 runs (16 atoms, 200 k-points): from 14 s (bands at 60 k-points) to 1.9 min (bands at 1,222 k-points) on 16 vCPUs (AMD EPYC), summing to 35 min.", "BoltzTraP2, band interpolation and Boltzmann transport, 6 runs (16 atoms, 8 bands): from 5 s (32 irreducible k-points) to 51 s (2,046 irreducible k-points) on 4 vCPUs (AMD EPYC), summing to 85 s.", "BoltzTraP2, band interpolation and Boltzmann transport, 2 runs (16 atoms, 8 bands): 2.3 min (4,725 irreducible k-points) and 22 min (13,440 irreducible k-points) on 32 vCPUs.", "Together these used 23 vCPU-hours."]}}